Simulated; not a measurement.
{"formula": "Ca2WMoO6", "space_group": "P2_1/c", "property": "orbital make-up of the electronic states", "method": {"name": "r²SCAN+U (U = 3 eV on W and 2.7 eV on Mo), with Löwdin's projections of the states", "program": "our DFT code", "known_error": "In our tests on eleven compounds of Cr to Ni, VASP's U, which acts on other orbitals than our DFT code's, gave the d states 1 to 9 points more of the valence edge, in one made the lowest empty state another band's, and moved the d states' centre up by up to 0.4 eV and the anion's p down by up to 0.6 in the five where those were compared, while another choice of orbitals often changes a share by 10 to 60% of itself."}, "notes": ["Our DFT code projects the states on free atoms' orbitals, made orthogonal by Löwdin's method, and our own script averages over energy, so counts and shares are approximate.", "A shell's centre is the mean energy of the middle 80% of its filled states, over all its element's atoms, and its marks are the means around their 10% and 90% points. Its count includes its share of the bonds, so a formally empty shell has one too.", "What a shell has below the lowest energy that is counted, as in the 2s bands of N, O and F, is left out, so its count can be short.", "Energies are from the valence-band top, and states are counted down to −12 eV. A shell may have gaps between its marks, so its centre is a mean and needn't be a level. Weight in a distant band can pull a mark far out, and the centre too.", "The U lowers the filled states of the shell that it acts on and raises the empty ones, so these figures depend on its size.", "The shares of the highest filled and the lowest empty state are means over any states that are degenerate with them. Those within 0.3 eV can differ, since a flatter band nearby can outweigh that state.", "The rest of the states lies in shells that aren't named, such as most elements' outer s, or in no orbital, as between the atoms. Most metals' empty p shells aren't projected on, so their neighbours' counts and shares take in part of that weight.", "The empty d shell of Ca is projected on for the shares, and not for the counts.", "The d shell of Ca is wide enough to take in part of the neighbours' states, so its weight in the filled states can be too high.", "These states are calculated without spin–orbit coupling, which would split W 5d.", "The remaining notes are on the crystal's structure and ground state.", "The gap in r²SCAN+U may be too narrow, but a U on Mo or W can also open a gap in a crystal that is really a metal.", "The magnetic orders were compared without spin–orbit coupling, which is strong on W, and can change which is lowest.", "r²SCAN+U can choose the wrong magnetic order, or give one to a crystal that really has none."], "caution": "The crystal's structure or ground state is in some doubt; see the notes after the results.", "values": {"filled_shells": {"W 5d": {"electrons_per_atom": 3.3, "centre_eV": -5.44, "lower_mark_eV": -7.2, "upper_mark_eV": -0.4}, "Mo 4d": {"electrons_per_atom": 4.1, "centre_eV": -3.65, "lower_mark_eV": -6.9, "upper_mark_eV": -0.9}, "O 2p": {"electrons_per_atom": 5.1, "centre_eV": -4.6, "lower_mark_eV": -6.8, "upper_mark_eV": -2.8}}, "shares_within_0.3_eV_of_the_valence_band_top_percent": {"W 5d": 48, "O 2p": 38, "Mo 4d": 8, "Ca 3d": 3, "the rest": 4}, "shares_within_0.3_eV_of_the_conduction_band_bottom_percent": {"W 5d": 60, "O 2p": 21, "Mo 4d": 12, "Ca 3d": 4, "the rest": 4}, "shares_of_the_highest_filled_state_percent": {"W 5d": 47, "O 2p": 41, "Mo 4d": 5, "Ca 3d": 3, "the rest": 4}, "shares_of_the_lowest_empty_state_percent": {"W 5d": 56, "Mo 4d": 22, "O 2p": 15, "Ca 3d": 3, "the rest": 4}}, "structure": {"cell": {"a": 5.447, "b": 5.655, "c": 9.563, "beta": 124.41}, "sites": [["Ca", "4e", 0.2398, 0.0529, 0.7508], ["W", "2a", 0, 0, 0], ["Mo", "2d", 0.5, 0, 0.5], ["O", "4e", 0.1322, 0.2094, 0.44], ["O", "4e", 0.2418, 0.6903, 0.4555], ["O", "4e", 0.3421, 0.041, 0.2425]], "relaxed_in": "r²SCAN+U (U = 3 eV on W and 2.7 eV on Mo)", "starting_structure": "a calculated one from the Alexandria database"}, "ground_state": {"method": "r²SCAN+U", "program": "our DFT code", "energy_above_hull_meV_per_atom": 20, "magnetic_order": "antiferromagnetic"}, "notes_on_the_results": {"notes": ["The remaining notes are on the crystal's structure and ground state.", "The lowest calculated mixture of competing phases rests on the fitted energy of Mo, with which that metal's compounds are usually off by 0.1 eV for each of its atoms, and seldom by over 0.3. Alloys and other metal-rich compounds of Mo are left out in r²SCAN+U, and one of them might lower the mixture.", "In its magnetic order, a distortion shifts atoms by up to 0.03 Å, which is averaged out in the structure that is given.", "The electrons with a U may settle in several states, and this is the lowest that a search found in this cell."]}, "run_times": {"this_property": ["Our DFT code, r²SCAN+U single point with density of states, 2 runs (40 atoms, 4×4×4 k-mesh, 7×7×7 k-mesh for the density of states, spin-polarised): 3.7 to 4.0 min each on 16 vCPUs (AMD EPYC).", "Of these, the runs added for the analysis of the shells (methods run: r²SCAN+U) used 59 vCPU-minutes.", "Of these, the runs added for the analysis of the band edges (methods run: r²SCAN+U) used 64 vCPU-minutes.", "A calculation may also rest on runs that weren't added for it."]}}